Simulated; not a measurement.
{"formula": "GdIr2B2", "space_group": "Fddd", "property": "magnetic moments under pressure", "method": {"name": "r²SCAN, from cells of slightly less and more volume with the shape and atoms relaxed, at 0 K", "program": "dft", "known_error": "In our tests of r²SCAN on three strongly magnetic metals, the net moment's fall with pressure was within 12% of the measured one in two of them, but three times too small in YFe₂, and in 29 crystals whose d ln m/d ln V was 1 or more, another meta-GGA found no magnetic order in half, and typically differed by a factor of two in the rest."}, "notes": ["The values leave out spin–orbit coupling.", "The remaining notes are on the crystal's structure and ground state.", "r²SCAN can choose the wrong magnetic order in a metal."], "values": {"log_moment_slope_with_log_volume": -0.04, "hydrostatic_bulk_modulus_GPa": 207}, "structure": {"origin_choice": 2, "cell": {"a": 5.892, "b": 9.313, "c": 10.707}, "sites": [["Gd", "8a", 0.125, 0.125, 0.125], ["Ir", "16g", 0.125, 0.125, 0.4964], ["B", "16f", 0.125, 0.4449, 0.125]], "relaxed_in": "r²SCAN", "starting_structure": "a measured one from the Crystallography Open Database"}, "ground_state": {"method": "r²SCAN", "program": "dft", "energy_above_hull_meV_per_atom": 0, "magnetic_order": "ferromagnetic"}, "notes_on_the_results": {"notes": ["With 2% less and more volume (steps of 0.02 in ln V), and the shape and atoms relaxed, in the same magnetic order, the pressure changes by +4.32 and −3.96 GPa, which is a bulk modulus of 207 GPa. Each 1% of volume changes a by 0.45%, b by 0.27% and c by 0.28%.", "The integral of the spin density's size, which is 1.48 μB per atom, changes by +0.07% when squeezed and by −0.08% when stretched, so d ln m/d ln V is −0.04. The net moment changes by +0.007 and −0.009 μB per formula unit."]}, "run_times": {"this_property": ["r²SCAN relaxation in a fixed cell, 8 runs (10 atoms, 9×9×9 k-mesh, spin-polarised): from 22 s (2 steps) to 55 s (4 steps) on 16 vCPUs (AMD EPYC), summing to 4.8 min."]}}